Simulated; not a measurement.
{"formula": "RbK2TlBr6", "space_group": "R3", "property": "Bader charges", "method": {"name": "r²SCAN+rVV10, with Bader's analysis of the density", "program": "our DFT code", "known_error": "In our tests on over 100 crystals, our DFT code's and VASP's mean charges of an element differed by 0.01 e in the median, and by about 0.3 e at most, in perchlorates, where our DFT code's match a calculation with all the electrons."}, "notes": ["A Bader charge is not an oxidation state: in a salt it's usually smaller, and in an alloy it also counts how the atoms share the space.", "Our own script averages the atoms' charges, and gives any maximum of the density on a bond between two like atoms of a non-metal or metalloid to those atoms.", "The values leave out spin–orbit coupling.", "The remaining notes are on the crystal's structure and ground state.", "The gap of a halide in r²SCAN+rVV10 is typically 25 to 35% too narrow, by our tests."], "structure": {"cell": {"a": 8.068, "c": 20.17}, "sites": [["Rb", "3a", 0, 0, 0], ["K", "3a", 0, 0, 0.2065], ["K", "3a", 0, 0, 0.7217], ["Tl", "3a", 0, 0, 0.5123], ["Br", "9b", 0.0045, 0.7302, 0.5966], ["Br", "9b", 0.0675, 0.3626, 0.104]], "relaxed_in": "r²SCAN+rVV10", "starting_structure": "a calculated one from the Alexandria database"}, "values": {"mean_charges_e": {"Rb": 0.84, "K": 0.86, "Tl": 1.19, "Br": -0.62}, "mean_basin_volumes_Å3": {"Rb": 28.5, "K": 22.6, "Tl": 19.6, "Br": 43.8}}, "ground_state": {"method": "r²SCAN+rVV10", "program": "our DFT code", "energy_above_hull_meV_per_atom": 45, "magnetic_order": "none"}, "notes_on_the_results": {"notes": ["The basins leave out 6% of the cell, where the density is under 0.001 electrons per bohr³."]}, "run_times": {"this_property": ["Our DFT code, r²SCAN+rVV10 single point with Bader charges (10 atoms, 5×5×5 k-mesh): 44 s on 4 vCPUs (Intel Xeon)."]}}